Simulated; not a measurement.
{"formula": "Rh2CuSi", "space_group": "P4/mmm", "property": "electric field gradients and quadrupole couplings", "method": {"name": "r²SCAN", "program": "dft", "known_error": "In our tests on 74 crystals, 83 quadrupole couplings of various elements lay typically 10% from the measured ones, and within 25% four times in five, though small ones can be far off."}, "notes": ["The gradients are for atoms at rest. Vzz is the tensor's principal value of largest size. A coupling is the size of eQVzz/h, for the isotope's tabulated quadrupole moment Q (Stone, IAEA, INDC(NDS)-0833, 2021)."], "caution": "Some of these results are doubtful; see the notes after them.", "values": {"sites": {"Rh": {"Vzz_1e21_V_per_m2": 0.18, "asymmetry": 0.0}, "Cu": {"Vzz_1e21_V_per_m2": 2.37, "asymmetry": 0.0, "Vzz_axis": "along c", "isotope": "63Cu", "quadrupole_coupling_size_MHz": 12.6, "highest_NQR_line_MHz": 6.29}, "Si": {"Vzz_1e21_V_per_m2": -1.36, "asymmetry": 0.0}}}, "structure": {"cell": {"a": 2.876, "c": 6.095}, "sites": [["Rh", "2g", 0, 0, 0.2722], ["Cu", "1c", 0.5, 0.5, 0], ["Si", "1d", 0.5, 0.5, 0.5]], "relaxed_in": "r²SCAN", "starting_structure": "a calculated one from the Alexandria database"}, "ground_state": {"method": "r²SCAN", "program": "dft", "energy_above_hull_meV_per_atom": 43, "magnetic_order": "none"}, "notes_on_the_results": {"notes": ["By Löwdin's projections, Cu's d orbitals hold 9.76 electrons, and dxy + dx²−y² − (dxz + dyz)/2 − dz² is +0.02, with z along the axis of Vzz. These counts move charge from anions to cations, so they compare only between sites with like neighbours, and to about 0.03 electron. A positive imbalance makes Vzz more positive, but uneven p orbitals, which aren't counted, often outweigh it.", "At Rh and Si, a coarser mesh of k-points may change the gradient by up to a quarter, or by 0.04 × 10²¹ V/m² where it is small.", "The remaining notes are on the crystal's structure and ground state.", "The crystal lies 43 meV per atom above another structure of this formula, one from the Materials Project in space group Fm-3m."]}, "run_times": {"this_property": ["r²SCAN single point with electric field gradients (4 atoms, 20,184 k-points): 9 s on 16 vCPUs (AMD EPYC).", "r²SCAN single point with electric field gradients (4 atoms, 7,938 k-points): 22 s on 4 vCPUs (Intel Xeon).", "r²SCAN single point (4 atoms, 4,046 k-points): 18 s on 4 vCPUs (Intel Xeon).", "Together these used 5.1 vCPU-minutes."]}}